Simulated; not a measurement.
{"material": "amorphous La₀.₈Mg₀.₂O₁.₄ on 4H-SiC", "family": "amorphous insulators on GaN and silicon carbide", "design": {"channel": "4H-SiC", "host": "La", "guest": "Mg", "share": 0.2, "nitrogen": 0}, "what": "one periodic stack of amorphous La₀.₈Mg₀.₂O₁.₄ and 4H-SiC(0001), with two interfaces", "formula": "La28Mg7C120H24O61Si120", "method": "Quenched from the melt with the learned potential PET-MAD, and partly relaxed in r²SCAN with the channel's inner planes held. The barriers use this stack's line-up, HSE06 edges for the channel, and dielectric-dependent PBE0 edges for the vibrating glass. The channel is two mirrored halves, whose backs are capped with hydrogen and face each other across a gap.", "check_against_measurements": {"summary": "Barriers for holes were compared with 18 photoemission values from three groups, mostly of simple oxides on GaN. A change of insulator within one group's values was 0.63 eV off, against 1.03 eV for predicting no change, but among the metal oxides alone it was hardly better than predicting no change. Barriers for electrons failed the same check (1.6 eV off, no better than no change), and oxynitrides, the interface's own dipole and the other properties are unchecked.", "properties": {"barrier for holes": {"bar": "missed, with an error in a change of 0.63 eV, where 0.5 was allowed and predicting no change gives 1.03", "least_change_taken_as_resolved": "0.65 eV"}}, "failed": {"barrier for electrons": "an error in a change of 1.63 eV, against a bar of 0.50 and 1.60 for predicting no change"}}, "known_limit": "Against 12 measured cases on GaN and SiC, ten of this method's conduction edges were within about 0.8 eV, as often high as low. MgO's was about 3 eV too low, and that of an oxide of Al and Ti 1.5 eV too high. So a change in the barrier for electrons between insulators was no better than predicting none.", "caveats": ["By our own rule, a cell is partly crystallised if its cations' strongest Bragg peak is over half a perfect crystal's. Glassy ones have 0.15 to 0.4 of it, and some lie between.", "The hybrid's gaps of these glasses can miss those of real films by about 2 eV either way. Silica's is 9.9 eV against a measured 8.9 (Afanas'ev and Stesmans, 2000), and MgO's barriers on GaN are 2.3 eV for holes and 0.1 for electrons, against a measured 1.2 and 2.8 (Supardan and colleagues, 2019)."], "quench_ps": 13.8, "partly_crystallised": false, "strongest_bragg_peak_of_the_cations": 0.43, "barriers_ev": {"electrons": 0.317, "holes": 1.738}, "r2scan_gap_at_one_k_point_ev": 1.77, "largest_force_left_ev_angstrom": 0.232, "structure_from_learned_potential": {"lattice_angstrom": [[9.228, 5.328, 0.0], [-9.228, 5.328, 0.0], [0.0, 0.0, 45.94]], "sites_fractional": [["Si", 0.9974, 0.4977, 0.597], ["Si", 0.165, 0.8324, 0.5979], ["Si", 0.0008, 0.0014, 0.5957], ["Si", 0.1657, 0.333, 0.5959], ["Si", 0.3297, 0.6644, 0.5925], ["Si", 0.335, 0.168, 0.5978], ["Si", 0.4991, 0.5051, 0.5987], ["Si", 0.667, 0.8329, 0.5966], ["Si", 0.4969, 0.9965, 0.5973], ["Si", 0.6684, 0.3378, 0.5982], ["Si", 0.834, 0.6712, 0.5966], ["Si", 0.8307, 0.1657, 0.5973], ["C", 0.1634, 0.666, 0.5827], ["C", 0.3324, 0.9999, 0.5836], ["C", 0.1687, 0.1677, 0.5827], ["C", 0.3322, 0.4988, 0.582], ["C", 0.4999, 0.8326, 0.5825], ["C", 0.5003, 0.3369, 0.5843], ["C", 0.6648, 0.6669, 0.583], ["C", 0.8319, 0.0001, 0.5827], ["C", 0.6642, 0.1666, 0.5838], ["C", 0.8336, 0.5021, 0.583], ["C", 0.0015, 0.8352, 0.5824], ["C", 0.9979, 0.3316, 0.5828], ["Si", 0.1658, 0.6665, 0.5416], ["Si", 0.333, 0.0003, 0.5423], ["Si", 0.1674, 0.1668, 0.5418], ["Si", 0.3334, 0.4997, 0.5413], ["Si", 0.5, 0.8332, 0.5414], ["Si", 0.5002, 0.3342, 0.5427], ["Si", 0.6661, 0.6663, 0.542], ["Si", 0.8329, 0.9999, 0.5418], ["Si", 0.6661, 0.1668, 0.5424], ["Si", 0.8331, 0.5002, 0.5421], ["Si", 0.0005, 0.8336, 0.5418], ["Si", 0.9992, 0.3327, 0.5419], ["C", 0.1667, 0.5, 0.5281], ["C", 0.3333, 0.8333, 0.5281], ["C", 0.1667, 1.0, 0.5281], ["C", 0.3333, 0.3333, 0.5281], ["C", 0.5, 0.6667, 0.5281], ["C", 0.5, 0.1667, 0.5281], ["C", 0.6667, 0.5, 0.5281], ["C", 0.8333, 0.8333, 0.5281], ["C", 0.6667, 1.0, 0.5281], ["C", 0.8333, 0.3333, 0.5281], ["C", 0.0, 0.6667, 0.5281], ["C", 0.0, 0.1667, 0.5281], ["Si", 0.1667, 0.5, 0.4869], ["Si", 0.3333, 0.8333, 0.4869], ["Si", 0.1667, 1.0, 0.4869], ["Si", 0.3333, 0.3333, 0.4869], ["Si", 0.5, 0.6667, 0.4869], ["Si", 0.5, 0.1667, 0.4869], ["Si", 0.6667, 0.5, 0.4869], ["Si", 0.8333, 0.8333, 0.4869], ["Si", 0.6667, 1.0, 0.4869], ["Si", 0.8333, 0.3333, 0.4869], ["Si", 0.0, 0.6667, 0.4869], ["Si", 0.0, 0.1667, 0.4869], ["C", 0.1667, 0.6667, 0.4732], ["C", 0.3333, 0.0, 0.4732], ["C", 0.1667, 0.1667, 0.4732], ["C", 0.3333, 0.5, 0.4732], ["C", 0.5, 0.8333, 0.4732], ["C", 0.5, 0.3333, 0.4732], ["C", 0.6667, 0.6667, 0.4732], ["C", 0.8333, 0.0, 0.4732], ["C", 0.6667, 0.1667, 0.4732], ["C", 0.8333, 0.5, 0.4732], ["C", 0.0, 0.8333, 0.4732], ["C", 0.0, 0.3333, 0.4732], ["Si", 0.1667, 0.6667, 0.4321], ["Si", 0.3333, 0.0, 0.4321], ["Si", 0.1667, 0.1667, 0.4321], ["Si", 0.3333, 0.5, 0.4321], ["Si", 0.5, 0.8333, 0.4321], ["Si", 0.5, 0.3333, 0.4321], ["Si", 0.6667, 0.6667, 0.4321], ["Si", 0.8333, 0.0, 0.4321], ["Si", 0.6667, 0.1667, 0.4321], ["Si", 0.8333, 0.5, 0.4321], ["Si", 0.0, 0.8333, 0.4321], ["Si", 0.0, 0.3333, 0.4321], ["C", 1.0, 0.5, 0.4185], ["C", 0.1667, 0.8333, 0.4185], ["C", 0.0, 0.0, 0.4185], ["C", 0.1667, 0.3333, 0.4185], ["C", 0.3333, 0.6667, 0.4185], ["C", 0.3333, 0.1667, 0.4185], ["C", 0.5, 0.5, 0.4185], ["C", 0.6667, 0.8333, 0.4185], ["C", 0.5, 1.0, 0.4185], ["C", 0.6667, 0.3333, 0.4185], ["C", 0.8333, 0.6667, 0.4185], ["C", 0.8333, 0.1667, 0.4185], ["Si", 1.0, 0.5, 0.3773], ["Si", 0.1667, 0.8333, 0.3773], ["Si", 0.0, 0.0, 0.3773], ["Si", 0.1667, 0.3333, 0.3773], ["Si", 0.3333, 0.6667, 0.3773], ["Si", 0.3333, 0.1667, 0.3773], ["Si", 0.5, 0.5, 0.3773], ["Si", 0.6667, 0.8333, 0.3773], ["Si", 0.5, 1.0, 0.3773], ["Si", 0.6667, 0.3333, 0.3773], ["Si", 0.8333, 0.6667, 0.3773], ["Si", 0.8333, 0.1667, 0.3773], ["C", 0.1667, 0.6667, 0.3636], ["C", 0.3333, 0.0, 0.3636], ["C", 0.1667, 0.1667, 0.3636], ["C", 0.3333, 0.5, 0.3636], ["C", 0.5, 0.8333, 0.3636], ["C", 0.5, 0.3333, 0.3636], ["C", 0.6667, 0.6667, 0.3636], ["C", 0.8333, 0.0, 0.3636], ["C", 0.6667, 0.1667, 0.3636], ["C", 0.8333, 0.5, 0.3636], ["C", 0.0, 0.8333, 0.3636], ["C", 0.0, 0.3333, 0.3636], ["H", 0.1667, 0.6667, 0.3403], ["H", 0.3333, 0.0, 0.3403], ["H", 0.1667, 0.1667, 0.3403], ["H", 0.3333, 0.5, 0.3403], ["H", 0.5, 0.8333, 0.3403], ["H", 0.5, 0.3333, 0.3403], ["H", 0.6667, 0.6667, 0.3403], ["H", 0.8333, 0.0, 0.3403], ["H", 0.6667, 0.1667, 0.3403], ["H", 0.8333, 0.5, 0.3403], ["H", 0.0, 0.8333, 0.3403], ["H", 0.0, 0.3333, 0.3403], ["Si", 0.0039, 0.5052, 0.9993], ["Si", 0.1736, 0.8382, 0.0003], ["Si", 0.0011, 0.0001, 0.9975], ["Si", 0.1649, 0.3386, 0.9995], ["Si", 0.3335, 0.668, 0.0049], ["Si", 0.3358, 0.1689, 0.9999], ["Si", 0.4972, 0.4993, 0.9989], ["Si", 0.6603, 0.8249, 0.0], ["Si", 0.5021, 0.9983, 0.9997], ["Si", 0.6689, 0.3349, 0.9974], ["Si", 0.838, 0.669, 0.9997], ["Si", 0.8323, 0.1655, 0.0002], ["C", 0.167, 0.669, 0.0148], ["C", 0.3379, 0.0035, 0.0141], ["C", 0.1661, 0.169, 0.0124], ["C", 0.3334, 0.4997, 0.0145], ["C", 0.5012, 0.834, 0.0151], ["C", 0.5027, 0.3357, 0.0128], ["C", 0.6666, 0.6633, 0.0135], ["C", 0.8316, 0.9961, 0.0125], ["C", 0.6667, 0.168, 0.0131], ["C", 0.8347, 0.5004, 0.0129], ["C", 0.0039, 0.8366, 0.0132], ["C", 0.9986, 0.335, 0.0137], ["Si", 0.1665, 0.6669, 0.0555], ["Si", 0.3343, 0.0009, 0.0548], ["Si", 0.1661, 0.1667, 0.0541], ["Si", 0.3334, 0.4997, 0.0553], ["Si", 0.5003, 0.8336, 0.0556], ["Si", 0.5011, 0.334, 0.0542], ["Si", 0.6667, 0.6657, 0.0545], ["Si", 0.8333, 0.9991, 0.0541], ["Si", 0.6665, 0.1674, 0.0543], ["Si", 0.8331, 0.4995, 0.0542], ["Si", 0.0007, 0.8344, 0.0544], ["Si", 0.9995, 0.3336, 0.0546], ["C", 0.1667, 0.5, 0.0684], ["C", 0.3333, 0.8333, 0.0684], ["C", 0.1667, 1.0, 0.0684], ["C", 0.3333, 0.3333, 0.0684], ["C", 0.5, 0.6667, 0.0684], ["C", 0.5, 0.1667, 0.0684], ["C", 0.6667, 0.5, 0.0684], ["C", 0.8333, 0.8333, 0.0684], ["C", 0.6667, 1.0, 0.0684], ["C", 0.8333, 0.3333, 0.0684], ["C", 0.0, 0.6667, 0.0684], ["C", 0.0, 0.1667, 0.0684], ["Si", 0.1667, 0.5, 0.1096], ["Si", 0.3333, 0.8333, 0.1096], ["Si", 0.1667, 1.0, 0.1096], ["Si", 0.3333, 0.3333, 0.1096], ["Si", 0.5, 0.6667, 0.1096], ["Si", 0.5, 0.1667, 0.1096], ["Si", 0.6667, 0.5, 0.1096], ["Si", 0.8333, 0.8333, 0.1096], ["Si", 0.6667, 1.0, 0.1096], ["Si", 0.8333, 0.3333, 0.1096], ["Si", 0.0, 0.6667, 0.1096], ["Si", 0.0, 0.1667, 0.1096], ["C", 0.1667, 0.6667, 0.1233], ["C", 0.3333, 0.0, 0.1233], ["C", 0.1667, 0.1667, 0.1233], ["C", 0.3333, 0.5, 0.1233], ["C", 0.5, 0.8333, 0.1233], ["C", 0.5, 0.3333, 0.1233], ["C", 0.6667, 0.6667, 0.1233], ["C", 0.8333, 0.0, 0.1233], ["C", 0.6667, 0.1667, 0.1233], ["C", 0.8333, 0.5, 0.1233], ["C", 0.0, 0.8333, 0.1233], ["C", 0.0, 0.3333, 0.1233], ["Si", 0.1667, 0.6667, 0.1644], ["Si", 0.3333, 0.0, 0.1644], ["Si", 0.1667, 0.1667, 0.1644], ["Si", 0.3333, 0.5, 0.1644], ["Si", 0.5, 0.8333, 0.1644], ["Si", 0.5, 0.3333, 0.1644], ["Si", 0.6667, 0.6667, 0.1644], ["Si", 0.8333, 0.0, 0.1644], ["Si", 0.6667, 0.1667, 0.1644], ["Si", 0.8333, 0.5, 0.1644], ["Si", 0.0, 0.8333, 0.1644], ["Si", 0.0, 0.3333, 0.1644], ["C", 1.0, 0.5, 0.178], ["C", 0.1667, 0.8333, 0.178], ["C", 0.0, 0.0, 0.178], ["C", 0.1667, 0.3333, 0.178], ["C", 0.3333, 0.6667, 0.178], ["C", 0.3333, 0.1667, 0.178], ["C", 0.5, 0.5, 0.178], ["C", 0.6667, 0.8333, 0.178], ["C", 0.5, 1.0, 0.178], ["C", 0.6667, 0.3333, 0.178], ["C", 0.8333, 0.6667, 0.178], ["C", 0.8333, 0.1667, 0.178], ["Si", 1.0, 0.5, 0.2192], ["Si", 0.1667, 0.8333, 0.2192], ["Si", 0.0, 0.0, 0.2192], ["Si", 0.1667, 0.3333, 0.2192], ["Si", 0.3333, 0.6667, 0.2192], ["Si", 0.3333, 0.1667, 0.2192], ["Si", 0.5, 0.5, 0.2192], ["Si", 0.6667, 0.8333, 0.2192], ["Si", 0.5, 1.0, 0.2192], ["Si", 0.6667, 0.3333, 0.2192], ["Si", 0.8333, 0.6667, 0.2192], ["Si", 0.8333, 0.1667, 0.2192], ["C", 0.1667, 0.6667, 0.233], ["C", 0.3333, 0.0, 0.233], ["C", 0.1667, 0.1667, 0.233], ["C", 0.3333, 0.5, 0.233], ["C", 0.5, 0.8333, 0.233], ["C", 0.5, 0.3333, 0.233], ["C", 0.6667, 0.6667, 0.233], ["C", 0.8333, 0.0, 0.233], ["C", 0.6667, 0.1667, 0.233], ["C", 0.8333, 0.5, 0.233], ["C", 0.0, 0.8333, 0.233], ["C", 0.0, 0.3333, 0.233], ["H", 0.1667, 0.6667, 0.2563], ["H", 0.3333, 0.0, 0.2563], ["H", 0.1667, 0.1667, 0.2563], ["H", 0.3333, 0.5, 0.2563], ["H", 0.5, 0.8333, 0.2563], ["H", 0.5, 0.3333, 0.2563], ["H", 0.6667, 0.6667, 0.2563], ["H", 0.8333, 0.0, 0.2563], ["H", 0.6667, 0.1667, 0.2563], ["H", 0.8333, 0.5, 0.2563], ["H", 0.0, 0.8333, 0.2563], ["H", 0.0, 0.3333, 0.2563], ["La", 0.956, 0.1456, 0.8631], ["O", 0.0987, 0.7616, 0.7602], ["O", 0.0708, 0.5379, 0.693], ["O", 0.9774, 0.1677, 0.9119], ["La", 0.0135, 0.3325, 0.6664], ["O", 0.8688, 0.8301, 0.798], ["La", 0.097, 0.6192, 0.8672], ["O", 0.6615, 0.4459, 0.6973], ["O", 0.831, 0.162, 0.9649], ["La", 0.3496, 0.6411, 0.936], ["O", 0.1875, 0.1712, 0.8512], ["O", 0.3368, 0.1717, 0.6337], ["O", 0.676, 0.345, 0.6334], ["O", 0.7312, 0.9454, 0.7446], ["O", 0.4718, 0.1094, 0.8581], ["O", 0.781, 0.2449, 0.6979], ["Mg", 0.5303, 0.8334, 0.7274], ["La", 0.0783, 0.223, 0.7339], ["O", 0.698, 0.3103, 0.8129], ["La", 0.4915, 0.8865, 0.8665], ["O", 0.1649, 0.8598, 0.8447], ["O", 0.4298, 0.6511, 0.706], ["O", 0.0065, 0.587, 0.8174], ["O", 0.9395, 0.1329, 0.808], ["La", 0.936, 0.3533, 0.804], ["O", 0.5796, 0.9406, 0.6895], ["O", 0.2785, 0.763, 0.9037], ["O", 0.7316, 0.924, 0.8542], ["La", 0.6852, 0.3279, 0.8698], ["Mg", 0.7155, 0.7517, 0.8729], ["Mg", 0.3331, 0.3371, 0.6521], ["O", 0.3867, 0.8281, 0.7537], ["O", 0.4808, 0.4987, 0.9634], ["O", 0.8352, 0.7981, 0.9072], ["O", 0.51, 0.3469, 0.901], ["O", 0.496, 0.2554, 0.7443], ["La", 0.258, 0.7868, 0.8018], ["La", 0.3217, 0.0184, 0.7424], ["O", 0.8309, 0.1598, 0.6329], ["La", 0.7186, 0.9327, 0.7971], ["O", 0.2577, 0.3053, 0.6925], ["La", 0.8687, 0.5662, 0.6666], ["La", 0.914, 0.7996, 0.7418], ["O", 0.4817, 0.5149, 0.6339], ["O", 0.8787, 0.5247, 0.9013], ["O", 0.9436, 0.3519, 0.8575], ["La", 0.7366, 0.3652, 0.7364], ["O", 0.686, 0.1551, 0.9031], ["La", 0.1857, 0.5985, 0.7347], ["La", 0.6662, 0.5452, 0.9305], ["O", 0.0012, 0.9996, 0.9616], ["La", 0.1372, 0.9712, 0.6668], ["O", 0.6641, 0.8369, 0.6324], ["La", 0.7816, 0.9643, 0.9325], ["La", 0.108, 0.0246, 0.8074], ["La", 0.9095, 0.345, 0.9304], ["Mg", 0.5092, 0.1234, 0.8153], ["La", 0.5624, 0.1558, 0.6678], ["O", 0.5059, 0.9831, 0.9647], ["O", 0.3408, 0.172, 0.9647], ["O", 0.8467, 0.6746, 0.9644], ["O", 0.1749, 0.3391, 0.6312], ["O", 0.6319, 0.7994, 0.9651], ["O", 0.245, 0.448, 0.9035], ["O", 0.9996, 0.007, 0.6309], ["O", 0.2636, 0.4267, 0.75], ["O", 0.1916, 0.8419, 0.9656], ["La", 0.0464, 0.8042, 0.9283], ["O", 0.3171, 0.6508, 0.8446], ["O", 0.9746, 0.78, 0.6964], ["Mg", 0.7629, 0.0598, 0.708], ["O", 0.9669, 0.372, 0.7544], ["O", 0.3443, 0.0363, 0.6929], ["O", 0.108, 0.0479, 0.7546], ["O", 0.2271, 0.0298, 0.9087], ["Mg", 0.2659, 0.0461, 0.8671], ["La", 0.4629, 0.4522, 0.7219], ["O", 0.3244, 0.0351, 0.7952], ["O", 0.6458, 0.5722, 0.8496], ["O", 0.7329, 0.5698, 0.7593], ["O", 0.4889, 0.9753, 0.6324], ["O", 0.5301, 0.693, 0.8958], ["O", 0.162, 0.8251, 0.633], ["O", 0.1679, 0.3622, 0.9645], ["O", 0.021, 0.5231, 0.9642], ["La", 0.786, 0.5886, 0.808], ["O", 0.5193, 0.9422, 0.8162], ["Mg", 0.8351, 0.993, 0.651], ["La", 0.4496, 0.7491, 0.6586], ["La", 0.2069, 0.2267, 0.9303], ["O", 0.9334, 0.0815, 0.6889], ["O", 0.6714, 0.3368, 0.9613], ["La", 0.4678, 0.1125, 0.9306], ["La", 0.3914, 0.4823, 0.8656], ["O", 0.9977, 0.4913, 0.6321], ["O", 0.8362, 0.6853, 0.6313]]}, "structure_after_r2scan": {"lattice_angstrom": [[9.228, 5.328, 0.0], [-9.228, 5.328, 0.0], [0.0, 0.0, 45.94]], "sites_fractional": [["Si", 0.996, 0.4957, 0.5971], ["Si", 0.1611, 0.8333, 0.5986], ["Si", 0.9982, 0.9991, 0.5966], ["Si", 0.1634, 0.3309, 0.596], ["Si", 0.3291, 0.6641, 0.5869], ["Si", 0.335, 0.1674, 0.5971], ["Si", 0.5012, 0.5067, 0.5977], ["Si", 0.6691, 0.8315, 0.5955], ["Si", 0.4947, 0.9948, 0.5969], ["Si", 0.6666, 0.3357, 0.5988], ["Si", 0.831, 0.6682, 0.5967], ["Si", 0.8277, 0.1625, 0.5975], ["C", 0.1626, 0.6663, 0.5834], ["C", 0.3304, 0.998, 0.5837], ["C", 0.1669, 0.1662, 0.583], ["C", 0.3307, 0.4978, 0.5819], ["C", 0.4992, 0.8309, 0.5822], ["C", 0.5002, 0.3371, 0.5841], ["C", 0.6649, 0.6659, 0.5821], ["C", 0.8319, 1.0, 0.5825], ["C", 0.6624, 0.1648, 0.584], ["C", 0.8327, 0.5, 0.5834], ["C", 0.9987, 0.8335, 0.5827], ["C", 0.9963, 0.3299, 0.5832], ["Si", 0.1648, 0.6668, 0.5411], ["Si", 0.3324, 0.0002, 0.5424], ["Si", 0.1663, 0.166, 0.5421], ["Si", 0.3331, 0.4987, 0.5406], ["Si", 0.5008, 0.8336, 0.5406], ["Si", 0.5008, 0.3345, 0.5427], ["Si", 0.6667, 0.6661, 0.5417], ["Si", 0.8336, 1.0, 0.5418], ["Si", 0.6658, 0.167, 0.5426], ["Si", 0.8326, 0.4993, 0.5424], ["Si", 0.0001, 0.8339, 0.5421], ["Si", 0.9983, 0.3317, 0.5421], ["C", 0.1667, 0.5, 0.5281], ["C", 0.3333, 0.8333, 0.5281], ["C", 0.1667, 1.0, 0.5281], ["C", 0.3333, 0.3333, 0.5281], ["C", 0.5, 0.6667, 0.5281], ["C", 0.5, 0.1667, 0.5281], ["C", 0.6667, 0.5, 0.5281], ["C", 0.8333, 0.8333, 0.5281], ["C", 0.6667, 1.0, 0.5281], ["C", 0.8333, 0.3333, 0.5281], ["C", 0.0, 0.6667, 0.5281], ["C", 0.0, 0.1667, 0.5281], ["Si", 0.1667, 0.5, 0.4869], ["Si", 0.3333, 0.8333, 0.4869], ["Si", 0.1667, 1.0, 0.4869], ["Si", 0.3333, 0.3333, 0.4869], ["Si", 0.5, 0.6667, 0.4869], ["Si", 0.5, 0.1667, 0.4869], ["Si", 0.6667, 0.5, 0.4869], ["Si", 0.8333, 0.8333, 0.4869], ["Si", 0.6667, 1.0, 0.4869], ["Si", 0.8333, 0.3333, 0.4869], ["Si", 0.0, 0.6667, 0.4869], ["Si", 0.0, 0.1667, 0.4869], ["C", 0.1667, 0.6667, 0.4732], ["C", 0.3333, 0.0, 0.4732], ["C", 0.1667, 0.1667, 0.4732], ["C", 0.3333, 0.5, 0.4732], ["C", 0.5, 0.8333, 0.4732], ["C", 0.5, 0.3333, 0.4732], ["C", 0.6667, 0.6667, 0.4732], ["C", 0.8333, 0.0, 0.4732], ["C", 0.6667, 0.1667, 0.4732], ["C", 0.8333, 0.5, 0.4732], ["C", 0.0, 0.8333, 0.4732], ["C", 0.0, 0.3333, 0.4732], ["Si", 0.1667, 0.6667, 0.4321], ["Si", 0.3333, 0.0, 0.4321], ["Si", 0.1667, 0.1667, 0.4321], ["Si", 0.3333, 0.5, 0.4321], ["Si", 0.5, 0.8333, 0.4321], ["Si", 0.5, 0.3333, 0.4321], ["Si", 0.6667, 0.6667, 0.4321], ["Si", 0.8333, 0.0, 0.4321], ["Si", 0.6667, 0.1667, 0.4321], ["Si", 0.8333, 0.5, 0.4321], ["Si", 0.0, 0.8333, 0.4321], ["Si", 0.0, 0.3333, 0.4321], ["C", 1.0, 0.5, 0.4185], ["C", 0.1667, 0.8333, 0.4185], ["C", 0.0, 0.0, 0.4185], ["C", 0.1667, 0.3333, 0.4185], ["C", 0.3333, 0.6667, 0.4185], ["C", 0.3333, 0.1667, 0.4185], ["C", 0.5, 0.5, 0.4185], ["C", 0.6667, 0.8333, 0.4185], ["C", 0.5, 1.0, 0.4185], ["C", 0.6667, 0.3333, 0.4185], ["C", 0.8333, 0.6667, 0.4185], ["C", 0.8333, 0.1667, 0.4185], ["Si", 1.0, 0.5, 0.3773], ["Si", 0.1667, 0.8333, 0.3773], ["Si", 0.0, 0.0, 0.3773], ["Si", 0.1667, 0.3333, 0.3773], ["Si", 0.3333, 0.6667, 0.3773], ["Si", 0.3333, 0.1667, 0.3773], ["Si", 0.5, 0.5, 0.3773], ["Si", 0.6667, 0.8333, 0.3773], ["Si", 0.5, 1.0, 0.3773], ["Si", 0.6667, 0.3333, 0.3773], ["Si", 0.8333, 0.6667, 0.3773], ["Si", 0.8333, 0.1667, 0.3773], ["C", 0.1667, 0.6667, 0.3636], ["C", 0.3333, 0.0, 0.3636], ["C", 0.1667, 0.1667, 0.3636], ["C", 0.3333, 0.5, 0.3636], ["C", 0.5, 0.8333, 0.3636], ["C", 0.5, 0.3333, 0.3636], ["C", 0.6667, 0.6667, 0.3636], ["C", 0.8333, 0.0, 0.3636], ["C", 0.6667, 0.1667, 0.3636], ["C", 0.8333, 0.5, 0.3636], ["C", 0.0, 0.8333, 0.3636], ["C", 0.0, 0.3333, 0.3636], ["H", 0.1667, 0.6667, 0.3403], ["H", 0.3333, 0.0, 0.3403], ["H", 0.1667, 0.1667, 0.3403], ["H", 0.3333, 0.5, 0.3403], ["H", 0.5, 0.8333, 0.3403], ["H", 0.5, 0.3333, 0.3403], ["H", 0.6667, 0.6667, 0.3403], ["H", 0.8333, 0.0, 0.3403], ["H", 0.6667, 0.1667, 0.3403], ["H", 0.8333, 0.5, 0.3403], ["H", 0.0, 0.8333, 0.3403], ["H", 0.0, 0.3333, 0.3403], ["Si", 0.0014, 0.5014, 0.9983], ["Si", 0.1726, 0.8378, 0.0002], ["Si", 0.0058, 0.0008, 0.9992], ["Si", 0.1646, 0.3349, 0.9985], ["Si", 0.3331, 0.6677, 0.0097], ["Si", 0.3378, 0.1668, 0.9998], ["Si", 0.5025, 0.4979, 0.9987], ["Si", 0.6581, 0.8234, 0.0004], ["Si", 0.4998, 0.9978, 0.0004], ["Si", 0.6692, 0.3321, 0.9978], ["Si", 0.8379, 0.6704, 0.9993], ["Si", 0.8306, 0.1597, 0.9997], ["C", 0.1658, 0.6665, 0.0143], ["C", 0.3363, 0.0015, 0.0145], ["C", 0.1698, 0.1701, 0.0128], ["C", 0.3347, 0.4996, 0.013], ["C", 0.5001, 0.8333, 0.0156], ["C", 0.5033, 0.3338, 0.013], ["C", 0.6669, 0.6632, 0.0136], ["C", 0.8319, 0.9932, 0.0127], ["C", 0.6672, 0.1657, 0.0132], ["C", 0.835, 0.5007, 0.0124], ["C", 0.0041, 0.8348, 0.0137], ["C", 0.9985, 0.3322, 0.0127], ["Si", 0.1653, 0.6665, 0.0558], ["Si", 0.3338, 0.001, 0.0549], ["Si", 0.1667, 0.167, 0.0541], ["Si", 0.3336, 0.499, 0.0555], ["Si", 0.5008, 0.8343, 0.0564], ["Si", 0.5016, 0.3337, 0.0541], ["Si", 0.6673, 0.6656, 0.0545], ["Si", 0.8333, 0.9982, 0.0542], ["Si", 0.6666, 0.1673, 0.0542], ["Si", 0.833, 0.4993, 0.0539], ["Si", 0.0007, 0.834, 0.0545], ["Si", 0.9989, 0.3325, 0.054], ["C", 0.1667, 0.5, 0.0684], ["C", 0.3333, 0.8333, 0.0684], ["C", 0.1667, 1.0, 0.0684], ["C", 0.3333, 0.3333, 0.0684], ["C", 0.5, 0.6667, 0.0684], ["C", 0.5, 0.1667, 0.0684], ["C", 0.6667, 0.5, 0.0684], ["C", 0.8333, 0.8333, 0.0684], ["C", 0.6667, 1.0, 0.0684], ["C", 0.8333, 0.3333, 0.0684], ["C", 0.0, 0.6667, 0.0684], ["C", 0.0, 0.1667, 0.0684], ["Si", 0.1667, 0.5, 0.1096], ["Si", 0.3333, 0.8333, 0.1096], ["Si", 0.1667, 1.0, 0.1096], ["Si", 0.3333, 0.3333, 0.1096], ["Si", 0.5, 0.6667, 0.1096], ["Si", 0.5, 0.1667, 0.1096], ["Si", 0.6667, 0.5, 0.1096], ["Si", 0.8333, 0.8333, 0.1096], ["Si", 0.6667, 1.0, 0.1096], ["Si", 0.8333, 0.3333, 0.1096], ["Si", 0.0, 0.6667, 0.1096], ["Si", 0.0, 0.1667, 0.1096], ["C", 0.1667, 0.6667, 0.1233], ["C", 0.3333, 0.0, 0.1233], ["C", 0.1667, 0.1667, 0.1233], ["C", 0.3333, 0.5, 0.1233], ["C", 0.5, 0.8333, 0.1233], ["C", 0.5, 0.3333, 0.1233], ["C", 0.6667, 0.6667, 0.1233], ["C", 0.8333, 0.0, 0.1233], ["C", 0.6667, 0.1667, 0.1233], ["C", 0.8333, 0.5, 0.1233], ["C", 0.0, 0.8333, 0.1233], ["C", 0.0, 0.3333, 0.1233], ["Si", 0.1667, 0.6667, 0.1644], ["Si", 0.3333, 0.0, 0.1644], ["Si", 0.1667, 0.1667, 0.1644], ["Si", 0.3333, 0.5, 0.1644], ["Si", 0.5, 0.8333, 0.1644], ["Si", 0.5, 0.3333, 0.1644], ["Si", 0.6667, 0.6667, 0.1644], ["Si", 0.8333, 0.0, 0.1644], ["Si", 0.6667, 0.1667, 0.1644], ["Si", 0.8333, 0.5, 0.1644], ["Si", 0.0, 0.8333, 0.1644], ["Si", 0.0, 0.3333, 0.1644], ["C", 1.0, 0.5, 0.178], ["C", 0.1667, 0.8333, 0.178], ["C", 0.0, 0.0, 0.178], ["C", 0.1667, 0.3333, 0.178], ["C", 0.3333, 0.6667, 0.178], ["C", 0.3333, 0.1667, 0.178], ["C", 0.5, 0.5, 0.178], ["C", 0.6667, 0.8333, 0.178], ["C", 0.5, 1.0, 0.178], ["C", 0.6667, 0.3333, 0.178], ["C", 0.8333, 0.6667, 0.178], ["C", 0.8333, 0.1667, 0.178], ["Si", 1.0, 0.5, 0.2192], ["Si", 0.1667, 0.8333, 0.2192], ["Si", 0.0, 0.0, 0.2192], ["Si", 0.1667, 0.3333, 0.2192], ["Si", 0.3333, 0.6667, 0.2192], ["Si", 0.3333, 0.1667, 0.2192], ["Si", 0.5, 0.5, 0.2192], ["Si", 0.6667, 0.8333, 0.2192], ["Si", 0.5, 1.0, 0.2192], ["Si", 0.6667, 0.3333, 0.2192], ["Si", 0.8333, 0.6667, 0.2192], ["Si", 0.8333, 0.1667, 0.2192], ["C", 0.1667, 0.6667, 0.233], ["C", 0.3333, 0.0, 0.233], ["C", 0.1667, 0.1667, 0.233], ["C", 0.3333, 0.5, 0.233], ["C", 0.5, 0.8333, 0.233], ["C", 0.5, 0.3333, 0.233], ["C", 0.6667, 0.6667, 0.233], ["C", 0.8333, 0.0, 0.233], ["C", 0.6667, 0.1667, 0.233], ["C", 0.8333, 0.5, 0.233], ["C", 0.0, 0.8333, 0.233], ["C", 0.0, 0.3333, 0.233], ["H", 0.1667, 0.6667, 0.2563], ["H", 0.3333, 0.0, 0.2563], ["H", 0.1667, 0.1667, 0.2563], ["H", 0.3333, 0.5, 0.2563], ["H", 0.5, 0.8333, 0.2563], ["H", 0.5, 0.3333, 0.2563], ["H", 0.6667, 0.6667, 0.2563], ["H", 0.8333, 0.0, 0.2563], ["H", 0.6667, 0.1667, 0.2563], ["H", 0.8333, 0.5, 0.2563], ["H", 0.0, 0.8333, 0.2563], ["H", 0.0, 0.3333, 0.2563], ["La", 0.9784, 0.1122, 0.8623], ["O", 0.1228, 0.7426, 0.7616], ["O", 0.065, 0.5208, 0.6958], ["O", 0.9822, 0.1391, 0.9114], ["La", 0.0053, 0.3247, 0.6659], ["O", 0.9001, 0.8277, 0.7959], ["La", 0.1382, 0.5531, 0.8697], ["O", 0.7462, 0.5393, 0.7076], ["O", 0.827, 0.1427, 0.9646], ["La", 0.3807, 0.6225, 0.9353], ["O", 0.2287, 0.1838, 0.8502], ["O", 0.3408, 0.1735, 0.6329], ["O", 0.6708, 0.3374, 0.6341], ["O", 0.7454, 0.9187, 0.7441], ["O", 0.4809, 0.0811, 0.8585], ["O", 0.7839, 0.2284, 0.6976], ["Mg", 0.5505, 0.8151, 0.7248], ["La", 0.1083, 0.2139, 0.7324], ["O", 0.7211, 0.2871, 0.8162], ["La", 0.5172, 0.8685, 0.8667], ["O", 0.1573, 0.8676, 0.8359], ["O", 0.4282, 0.6366, 0.7029], ["O", 0.0646, 0.5638, 0.8205], ["O", 0.9556, 0.1149, 0.8082], ["La", 0.9467, 0.3282, 0.8035], ["O", 0.6272, 0.9222, 0.6859], ["O", 0.3002, 0.7442, 0.9039], ["O", 0.7485, 0.8957, 0.8545], ["La", 0.7084, 0.3115, 0.8687], ["Mg", 0.7342, 0.7269, 0.8741], ["Mg", 0.3408, 0.3414, 0.6499], ["O", 0.4095, 0.8161, 0.7513], ["O", 0.4939, 0.4961, 0.963], ["O", 0.8686, 0.7799, 0.9057], ["O", 0.4995, 0.3298, 0.9011], ["O", 0.5265, 0.2475, 0.7301], ["La", 0.2815, 0.7825, 0.8021], ["La", 0.3408, 0.0004, 0.7386], ["O", 0.8235, 0.1531, 0.6333], ["La", 0.7364, 0.9109, 0.7964], ["O", 0.2867, 0.2843, 0.6903], ["La", 0.9179, 0.6106, 0.6667], ["La", 0.9233, 0.7688, 0.7418], ["O", 0.4819, 0.5221, 0.6328], ["O", 0.9053, 0.5025, 0.9003], ["O", 0.953, 0.3101, 0.8578], ["La", 0.7755, 0.3722, 0.7356], ["O", 0.6947, 0.1556, 0.9048], ["La", 0.2075, 0.5861, 0.7349], ["La", 0.6795, 0.5194, 0.9303], ["O", 0.0183, 0.0071, 0.9636], ["La", 0.1598, 0.0037, 0.6678], ["O", 0.6652, 0.8326, 0.6308], ["La", 0.8133, 0.9277, 0.9358], ["La", 0.1433, 0.031, 0.8034], ["La", 0.9227, 0.3199, 0.9306], ["Mg", 0.5316, 0.107, 0.8159], ["La", 0.5762, 0.1436, 0.6673], ["O", 0.4977, 0.9766, 0.9658], ["O", 0.3471, 0.1663, 0.9645], ["O", 0.8422, 0.6842, 0.9639], ["O", 0.1775, 0.342, 0.6314], ["O", 0.6194, 0.7972, 0.9657], ["O", 0.249, 0.4341, 0.9001], ["O", 0.9935, 0.0029, 0.6318], ["O", 0.2992, 0.4194, 0.7484], ["O", 0.1872, 0.8378, 0.9656], ["La", 0.0667, 0.7642, 0.9249], ["O", 0.3606, 0.6399, 0.8462], ["O", 0.0269, 0.8116, 0.6978], ["Mg", 0.787, 0.0535, 0.7105], ["O", 0.9851, 0.3393, 0.7531], ["O", 0.3596, 0.9961, 0.6892], ["O", 0.133, 0.0319, 0.7512], ["O", 0.2297, 0.0073, 0.9065], ["Mg", 0.2766, 0.0308, 0.8649], ["La", 0.4878, 0.4445, 0.7182], ["O", 0.3624, 0.0372, 0.7912], ["O", 0.6779, 0.5482, 0.852], ["O", 0.7933, 0.546, 0.7699], ["O", 0.485, 0.9641, 0.6316], ["O", 0.5596, 0.6656, 0.9008], ["O", 0.1485, 0.8238, 0.6337], ["O", 0.1731, 0.3553, 0.9631], ["O", 0.0166, 0.5171, 0.9632], ["La", 0.8664, 0.6149, 0.8148], ["O", 0.5421, 0.9261, 0.8162], ["Mg", 0.8236, 0.982, 0.6533], ["La", 0.4564, 0.7425, 0.6572], ["La", 0.2152, 0.2088, 0.9297], ["O", 0.9574, 0.0899, 0.6888], ["O", 0.6718, 0.3313, 0.9618], ["La", 0.4716, 0.0955, 0.9294], ["La", 0.4189, 0.4418, 0.8654], ["O", 0.0035, 0.4941, 0.6323], ["O", 0.8225, 0.6742, 0.6313]]}, "definitions": "The barrier for holes is the channel's valence edge less the insulator's, and that for electrons is the insulator's conduction edge less the channel's. By our own rule, the glass's valence edge passes over one filled level for every 20 anions, which in oxides usually puts it 0.2 to 0.7 eV under the highest, and with nitrogen can put it further. Its conduction edge passes over up to as many empty levels that are spread over fewer than ten atoms.", "run_times": ["r²SCAN and HSE06 on the channel's crystal (8 atoms): 8 s on 16 vCPUs (Intel Xeon).", "melt, quench and vibrations of the glass with PET-MAD, 6 runs (96 atoms): 672 to 782 s each on 4 vCPUs (Intel Xeon).", "r²SCAN relaxation of the glass in the DFT code, 6 runs (96 atoms): 94 to 1,003 s each on 16 vCPUs (AMD EPYC).", "levels of the glass in the DFT code, once with HSE06 and twice with dielectric-dependent PBE0, 6 runs (96 atoms): 298 to 543 s each on 16 vCPUs (AMD EPYC, Intel Xeon).", "melt and quench of the insulator on the channel with PET-MAD, 10 runs (264 atoms): 1,046 to 1,795 s each on 16 vCPUs (AMD EPYC).", "r²SCAN relaxation of the stack in the DFT code, 10 runs (360 atoms): 270 to 713 s each on 16 vCPUs (AMD EPYC, Intel Xeon)."]}